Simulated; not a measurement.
{"material": "amorphous Hf₃₀Al₂₉Ti₂₂Nb₁₉ oxide", "family": "amorphous high-κ oxides", "design": {"base": "Al", "second": "Hf", "second_percent": 30, "third": "Ti", "third_percent": 22, "fourth": "Nb", "fourth_percent": 19, "nitrogen": 0}, "nominal_atomic_percent": {"Al": 9.83, "Hf": 10.17, "Nb": 6.44, "O": 66.1, "Ti": 7.46}, "method": "The learned potential PET-MAD-S 1.6 cooled 6 melts of about 98 atoms (starting temperature 3800 to 4300 K) at 83 to 95 K/ps, with its pressure corrected to DFT's, to 45% of their starting temperature, and then to 300 K in a few ps. r²SCAN+rVV10 then relaxed each glass's atoms and volume at 0 K. Springs kept the hot anions from pairing. So fast a quench leaves more disorder than a real glass has, and the composition may really crystallise or unmix. VASP then calculated the cells in r²SCAN+rVV10 at one k-point, without spin. A cell counts as relaxed if no force is over 0.15 eV/Å. A learned potential proposes how the ions follow a strain or a field, and directions in which it slides are pinned. That can leave one cell's modulus a fifth too high. The moduli are Voigt's averages, an upper bound. Neighbours are counted within 1.32 times the cation's usual distance to its three nearest anions, and their means are over the cations. The mean bond length averages each kind of bond's median. The formation energy is from the elements' crystals and molecules, whose runs had their own cutoff and k-meshes, with no correction. The electrons' responses are plain r²SCAN's. The spectrum is of independent electrons on a finer mesh, with the empty bands raised by HSE06's shift. Tauc's line is fitted where α is 30,000 to 200,000 per cm, and no gap is given where it ends well below the cells' lowest transitions. The index is at 633 nm, from ε∞ in a finite field, with that spectrum's dispersion.", "check_against_measurements": {"summary": "Against measurements on dense films and bulk glasses of oxides and oxynitrides, this method's mean error, and its root-mean-square error in a change, were: density 1% low and 5% (45 cases); Young's modulus 18% low and 21% (29 cases); index 1% high and 3% (34 cases); dielectric constant κ 3% low and 37% (76 cases); Tauc gap 13% low and 23% (31 cases, and 1 with no value). Over amorphous materials of all sorts, they were 1% high and 2% for 50 bond lengths, and 1% high and 13% for 53 coordination numbers. No formation energy or thermal conductivity was compared.", "properties": {"density": {"bar": "met", "least_change_taken_as_resolved": "12%"}, "Young's modulus": {"bar": "missed, with an error in a change of 21% (23% among films), against a bar of 11% and 64% for predicting no change", "least_change_taken_as_resolved": "26%"}, "refractive index": {"bar": "missed, with an error in a change of 4.1% among films, against a bar of 3.5% and 19% for predicting no change", "least_change_taken_as_resolved": "7%"}, "dielectric constant κ": {"bar": "missed, with an error in a change of 37% (45% among films), against a bar of 15% and 90% for predicting no change", "least_change_taken_as_resolved": "57%"}, "Tauc gap": {"bar": "missed, with an error in a change of 23%, against a bar of 9% and 39% for predicting no change", "least_change_taken_as_resolved": "26%"}, "mean bond length": {"bar": "missed, with an error in a change of 2.7% among films, against a bar of 2% and 22% for predicting no change", "least_change_taken_as_resolved": "4%"}, "mean coordination number": {"bar": "missed, with an error in a change of 13% (15% among films), against a bar of 10% and 69% for predicting no change", "least_change_taken_as_resolved": "17%"}}}, "density_g_per_cm3": {"mean": 5.715, "standard_error": 0.076, "cells": 6}, "youngs_modulus_gpa": {"mean": 124.64, "standard_error": 2.854, "cells": 6}, "refractive_index": {"mean": 2.084, "standard_error": 0.019, "cells": 4}, "static_dielectric_constant": {"mean": 17.523, "standard_error": 0.986, "cells": 4}, "tauc_gap_ev": {"mean": 4.363, "standard_error": 0.049, "cells": 4}, "mean_coordination": {"mean": 5.595, "standard_error": 0.049, "cells": 6}, "mean_bond_length_angstrom": {"mean": 1.973, "standard_error": 0.004, "cells": 6}, "formation_energy_ev_per_atom": {"mean": -3.305, "standard_error": 0.005, "cells": 6}, "reuss_lower_bound_on_youngs_modulus_gpa": 108.129, "neighbours": {"Al": {"O": {"number": 4.862, "median_distance_angstrom": 1.827}}, "Hf": {"O": {"number": 6.467, "median_distance_angstrom": 2.108}}, "Nb": {"O": {"number": 5.632, "median_distance_angstrom": 1.972}}, "O": {"Al": {"number": 0.723, "median_distance_angstrom": 1.827}, "Hf": {"number": 0.995, "median_distance_angstrom": 2.108}, "Nb": {"number": 0.549, "median_distance_angstrom": 1.972}, "Ti": {"number": 0.603, "median_distance_angstrom": 1.929}}, "Ti": {"O": {"number": 5.341, "median_distance_angstrom": 1.929}}}, "spectrum": {"note": "Near and below the gap it includes the defect states that so fast a quench leaves.", "photon_energy_ev": [3.4, 3.9, 4.4, 4.9, 5.4, 5.9, 6.4, 6.9, 7.4], "epsilon_2": [0.0, 0.0, 0.036, 0.562, 1.818, 3.249, 3.827, 3.983, 4.042]}, "notes_on_the_results": {"remarks": ["HSE06's highest filled and lowest empty levels at Γ, which may be a defect's, lie 4.23, 4.54, 4.31, 4.05 eV apart in the cells. It puts the six levels on each side of the gap 1.19 eV further apart, on average, than r²SCAN does.", "Tauc's line is fitted to the cells' mean r²SCAN spectrum of independent electrons, raised by that much, where α is 30,000 to 200,000 cm⁻¹. α first reaches 10,000 cm⁻¹ at 4.60 eV and 100,000 cm⁻¹ at 5.10 eV.", "The cells' own indices are 2.096, 2.076, 2.126, 2.036, and those cells' mean density is 5.697 g/cm³."]}, "run_times": ["melt and quench on the learned potential PET-MAD-S 1.6 (with VASP's single points, to correct its pressure), 6 runs (97 to 100 atoms): 6,225 to 8,397 s each on 4 vCPUs (AMD EPYC).", "r²SCAN+rVV10 relaxation in VASP, 6 runs (97 to 100 atoms): 377 to 2,276 s each on 16 vCPUs (AMD EPYC, Intel Xeon).", "r²SCAN response to a field in VASP, 4 runs (97 to 100 atoms): 2,141 to 3,053 s each on 16 vCPUs (AMD EPYC).", "r²SCAN+rVV10 force constants in VASP, 4 runs (97 to 100 atoms): 522 to 915 s each on 16 vCPUs (AMD EPYC).", "r²SCAN+rVV10 elastic constants in VASP, 6 runs (97 to 100 atoms): 902 to 2,599 s each on 16 vCPUs (AMD EPYC).", "HSE06 levels in VASP, 4 runs (97 to 100 atoms): 197 to 419 s each on 16 vCPUs (AMD EPYC, Intel Xeon).", "r²SCAN optical spectrum in VASP, 4 runs (97 to 100 atoms): 750 to 1,183 s each on 16 vCPUs (AMD EPYC)."]}